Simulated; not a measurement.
{"material": "amorphous Si₅₉H₂₉C₁₂ at 2.250 g/cm³", "nominal_atomic_percent": {"C": 12.0, "H": 29.0, "Si": 59.0}, "how_its_cells_were_made": "Learned potentials (NEPs) cooled 6 melts of about 124 atoms (starting temperature 2600 to 3200 K) at 6.2 to 28 K/ps, at the stated density. Of several coolings of each, the amorphous one of lowest energy was annealed by the learned potential PET-MAD. The amorphous ones were 6 from NEP89. VASP, in r²SCAN+rVV10 without spin, then relaxed each glass's atoms at 0 K. Springs hindered gas molecules from forming while it was hot. The density is an input. So fast a quench leaves far more dangling bonds than a real film has, and the composition may really crystallise or unmix.", "caution": "Some of these results are doubtful; see the notes after them.", "remarks": ["Some of these results are doubtful; see the notes after them."], "cell": "Number 4 of 6. One cell's values scatter about the glass's.", "atoms_in_the_cell": {"C": 15, "H": 36, "Si": 73}, "structure": {"method": "A learned potential's quench, last relaxed in r²SCAN+rVV10 by our DFT code.", "cubic_cell_side_angstrom": 11.871, "positions_angstrom": {"C": [[7.81, 11.38, 4.37], [8.1, 1.8, 7.74], [7.59, 4.58, 8.34], [9.21, 1.62, 10.0], [7.92, 11.68, 2.88], [10.71, 5.95, 6.13], [10.17, 2.94, 5.87], [9.94, 5.26, 1.52], [8.5, 2.36, 9.02], [7.25, 1.95, 0.46], [8.57, 2.33, 1.13], [6.16, 0.77, 9.86], [10.31, 4.4, 2.73], [7.95, 3.66, 9.47], [8.82, 4.24, 10.59]], "H": [[11.73, 7.08, 4.31], [11.1, 5.0, 8.9], [10.49, 3.14, 6.9], [6.97, 3.4, 9.93], [8.72, 0.96, 7.43], [9.32, 3.58, 5.62], [8.46, 4.89, 7.75], [11.07, 4.85, 3.36], [8.66, 10.78, 4.72], [8.0, 2.53, 6.94], [10.39, 5.23, 6.88], [9.32, 1.92, 3.73], [10.72, 3.43, 2.42], [9.33, 6.43, 9.08], [10.72, 0.39, 5.22], [7.15, 5.28, 2.27], [11.0, 3.14, 5.2], [9.45, 4.21, 3.37], [9.59, 4.88, 10.16], [10.37, 4.83, 0.61], [7.36, 2.63, 4.61], [7.11, 5.46, 8.76], [6.87, 4.12, 7.66], [8.22, 5.94, 3.57], [8.86, 5.3, 1.37], [10.31, 11.3, 8.69], [8.45, 3.27, 1.67], [1.52, 0.13, 4.03], [8.22, 4.87, 11.25], [7.84, 0.44, 4.96], [6.97, 0.31, 2.6], [10.8, 5.42, 5.19], [7.81, 6.92, 0.43], [9.89, 1.9, 5.78], [5.68, 1.71, 10.19], [0.29, 3.26, 10.11]], "Si": [[1.39, 4.57, 0.46], [5.15, 9.58, 8.81], [7.58, 7.56, 7.51], [4.14, 11.32, 4.5], [1.35, 9.01, 2.65], [10.7, 0.55, 9.6], [4.54, 4.19, 10.41], [0.43, 9.64, 10.92], [3.28, 3.22, 0.33], [11.41, 7.52, 11.26], [10.99, 11.36, 11.64], [3.18, 8.46, 8.91], [4.24, 1.99, 7.8], [5.93, 4.43, 2.32], [6.73, 8.09, 9.62], [4.57, 1.45, 3.31], [10.65, 7.01, 1.5], [3.1, 0.84, 6.1], [4.61, 8.03, 2.91], [2.41, 7.18, 5.67], [10.13, 9.49, 6.44], [9.42, 7.3, 6.06], [5.76, 6.79, 6.35], [11.27, 10.11, 3.17], [4.81, 11.13, 0.52], [8.75, 10.75, 11.64], [0.54, 6.93, 2.99], [3.78, 4.27, 7.82], [7.65, 0.77, 10.94], [6.22, 10.77, 7.16], [6.19, 8.13, 4.54], [0.78, 1.28, 8.42], [2.01, 2.87, 5.24], [11.49, 8.48, 7.96], [0.68, 5.25, 8.62], [3.12, 7.65, 11.05], [6.25, 10.44, 4.93], [1.99, 5.14, 2.63], [1.33, 6.17, 10.71], [1.29, 11.45, 6.94], [5.63, 1.25, 1.25], [3.74, 6.71, 7.52], [1.32, 9.82, 8.69], [9.64, 2.78, 11.48], [4.76, 11.4, 10.11], [2.61, 11.47, 0.98], [8.3, 7.33, 4.09], [2.63, 2.71, 2.78], [9.19, 1.15, 2.48], [5.87, 3.3, 0.26], [7.92, 10.12, 1.81], [2.92, 0.88, 9.4], [1.48, 3.37, 7.52], [11.47, 10.97, 5.32], [5.05, 4.64, 5.71], [0.16, 2.79, 11.55], [10.02, 7.66, 9.53], [2.95, 5.04, 4.82], [2.12, 9.29, 0.51], [9.5, 8.66, 2.62], [4.15, 5.9, 2.11], [0.44, 6.7, 6.81], [8.24, 9.86, 7.65], [11.23, 0.22, 1.93], [8.56, 9.39, 9.85], [1.5, 0.72, 2.65], [4.66, 6.1, 11.73], [6.5, 7.43, 11.78], [5.83, 9.2, 1.3], [3.01, 9.14, 4.21], [2.11, 1.39, 11.48], [5.97, 3.07, 4.27], [6.34, 1.03, 8.03]]}}, "density": {"method": "It's an input.", "g_per_cm3": 2.25}, "pressure": {"method": "The static pressure at that density, in r²SCAN+rVV10 by our DFT code.", "known_error": "It was within 1.5 GPa of VASP's in 19 films. It depends on the quench, and isn't a prediction of a deposited film's stress.", "gpa": 5.8}, "thermal_conductivity": {"method": "Calculated by the harmonic theory of Allen and Feldman, in r²SCAN+rVV10 without spin, by our plane-wave PAW DFT code. That relaxed the cell's atoms again at its volume, to 0.003 eV/Å, and found its force constants by perturbation theory, at 500 eV and the k-point (¼, ¼, ¼). They were interpolated to 4×4×4 wavevectors. The long-ranged forces of the Born charges are left out in this cell, where the filled and empty levels at that k-point, which may be a defect's, lie within 0.5 eV, and the levels there are smeared by 0.05 eV. A mode's diffusivity sums its couplings to the others by the heat flux, and we gave that sum's delta function a Gaussian's standard deviation of 1.2 meV, which is four spacings of the lower half of the modes. The modes have Bose–Einstein statistics, and the structure is frozen at every temperature. Anharmonicity, the long free paths of sound waves, any electrons' heat and a film's interfaces are left out.", "known_error": "It failed its check, and can read far too low. For 17 films of silicon nitride, silicon and carbon at room temperature, it gave a median 0.7 of the measured value, and 0.4 to 1.0 for eight in ten. It told them apart no better than one constant does. Hydrogenated silicon came out at a third of the measured value, and a bulk diamond-like carbon at under a tenth. Three carbon films read 0.8 to 1.5 at room temperature, and 0.4 to 0.9 at 100 K.", "cautions": ["Some of these results are doubtful; see the notes after them."], "at_300_k_w_per_m_k": 0.609, "along_x_y_and_z_at_300_k_w_per_m_k": [0.635, 0.592, 0.601], "by_temperature_w_per_m_k": {"100 K": 0.371, "150 K": 0.481, "200 K": 0.545, "250 K": 0.584, "300 K": 0.609, "400 K": 0.638, "500 K": 0.653, "600 K": 0.661}, "notes_on_the_results": {"cautions": ["In this cell, halving or doubling the Gaussian changes the value at 100 K by 11%."]}}, "notes_on_the_results": {"caution": ["Some or all of this glass's cells have partly unmixed, into domains about as wide as a cell. So the values can depend on the cell's size, and needn't be a uniform glass's."], "remarks": ["The cells together hold free molecules, which a real film might lose: 1 C3H8, 2 CH4."]}, "run_times": ["r²SCAN+rVV10 relaxation, perturbation theory and Allen–Feldman sums in our DFT code (124 atoms): 1,366 s on 16 vCPUs (AMD EPYC)."]}